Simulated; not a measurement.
{"formula": "K3MnCrO8", "space_group": "R3m", "property": "point defect", "of": {"defect": "Ba on K's site", "site": ["K", "3a", 0, 0, 0.1935]}, "method": {"name": "r²SCAN supercell at one k-point, searched from several starting structures in PBEsol, relaxed in VASP, given its energies by single points in our DFT code, corrected for its size, and set against HSE06's band edges", "program": "VASP 6.6.1 for the supercells' structures, with our DFT code for their energies, our DFT code for the band edges and the permittivity, and pydefect 0.10.1 for the correction", "known_error": "Twenty donors' levels were 0.15 eV from measured ones on average, but the seven deeper than 0.1 eV were 0.4 off and the worst 1.4; formation energies were 0.5 eV off for Schottky and Frenkel pairs, nearly all in halides, and a like calculation of neutral oxygen vacancies was 0.8 eV off. All those tests but the oxygen vacancies' had VASP's energies for the supercells, and not our DFT code's. The cells weren't relaxed again in our DFT code, which would usually change the energies only slightly. A capture's relaxation and emission peak are more sensitive to that."}, "notes": ["Charges from +1 to −1 were calculated, in a supercell of 52 atoms whose images lie 9.7 Å apart. There, at one mean-value k-point, away from Γ, VASP relaxed twelve defect structures with PBEsol, and then, with r²SCAN, the best at each charge that the defect held. A relaxation stops, often at its first step in the second functional, once it is predicted to gain under 4 meV more in the first or 8 meV in the second, and that gain is counted. One that runs out of steps may have up to 50 meV left. The size correction (after Kumagai and Oba) uses a static permittivity of 5.7 to 8.5 by axis. Of three sites it is on the one that is lowest at a charge of +1, by 0.11 and 0.15 eV in PBEsol. Its other charges were started only there, and on another site its levels may differ.", "Only the nearest neighbours are listed, so longer bonds may be left out."], "caution": "Some of these results are doubtful; see the notes after them.", "values": {"host_band_gap_eV": 2.05, "stable_charges": [1, 0], "further_charges_may_be_stable": true, "transition_levels": [{"charges": "+1/0", "above_valence_band_eV": 0.73, "below_conduction_band_eV": 1.32, "kind": "electron localised at the defect"}], "formation_energy_with_fermi_level_at_valence_band_top_eV": {"+1": -1.39, "0": -0.66}, "formation_energy_with_fermi_level_in_mid_gap_eV": -0.66, "growth_for_these_energies": {"chemical_potentials_from_elements_at_0_K_eV": {"Ba": -7.58, "K": -3.45}, "in_equilibrium_with": ["the phases into which the crystal would decompose, in its place", "solid K₂CrO₄ from the Materials Project", "solid KMn₈O₁₆ from the Materials Project", "solid K₃Mn₂O₈ from the Materials Project", "solid K₂BaCr₂O₈ from our own calculations"]}, "unpaired_electrons": {"+1": 0, "0": 1}, "capture_of_a_carrier": {"charge_before": 0, "captures": "hole", "zero_phonon_line_eV": 0.73, "relaxation_energy_eV": 0.58, "mean_phonon_energy_meV": 69, "huang_rhys_factor": 8.4, "classical_barrier_to_nonradiative_capture_eV": 0.01, "emission_peak_if_radiative_eV": null, "emission_width_at_300_K_eV": null}}, "structure": {"cell": {"a": 5.755, "c": 21.16}, "sites": [["K", "3a", 0, 0, 0], ["K", "3a", 0, 0, 0.1935], ["K", "3a", 0, 0, 0.4054], ["Mn", "3a", 0, 0, 0.6066], ["Cr", "3a", 0, 0, 0.7921], ["O", "3a", 0, 0, 0.5316], ["O", "3a", 0, 0, 0.8696], ["O", "9b", 0.1547, 0.8453, 0.7653], ["O", "9b", 0.1821, 0.8179, 0.2984]], "relaxed_in": "r²SCAN", "starting_structure": "a calculated one from the Materials Project"}, "ground_state": {"method": "r²SCAN", "program": "our DFT code", "energy_above_hull_meV_per_atom": 8, "magnetic_order": "none"}, "notes_on_the_results": {"notes": ["Its formation energy is below zero at every Fermi level, so either the crystal takes up this defect in bulk, or a competing phase that would limit it isn't listed.", "Aligned by the mean electrostatic potential, HSE06's valence-band top lies 0.64 eV below r²SCAN's, and its conduction-band bottom 0.37 eV above r²SCAN's, whose gap is 1.04 eV with the supercell's settings. Unless it is said below, a deep level stays put while those edges move, so its depth changes by that edge's shift.", "The formation energies and levels are from single points in our DFT code with r²SCAN, at the same k-point, on the structures that VASP relaxed: the perfect cell's and the defect's at charges of +1 and 0, and also as the trapped electron distorts it. The elements' energies are our DFT code's too, as the chemical potentials are. The structures, the spins, the orbitals that decide which states count and the relaxation that follows a capture are VASP's. So are r²SCAN's own gap and band edges above, and the energy by which the perfect crystal traps a carrier, which therefore compares only roughly with the energies here.", "At the level (+1/0) the electron is localised on a single Mn (one with 4 O neighbours). Its energy is taken from the orbital that it fills, in the distorted cell with that orbital empty, since r²SCAN would spread it out, and moves with the conduction-band bottom from r²SCAN to HSE06. It isn't known whether the defect can turn negative, since no starting structure put a second electron into the first one's distortion.", "At a charge of +1, it has 12 O at 2.68 to 3.16 Å, where K had 9 O at 2.68 to 3.32 Å. At a charge of 0 the defect has the localised electron. 59% of its orbital is on one Mn, with 38% in all on four O nearby. The Mn's 4 bonds to O, of 1.60 Å, lengthen by 0.03 Å. Farther out, five O at 3.45 to 5.60 Å move most, by 0.12 Å.", "By these energies the crystal can't form from O₂ at 1000 K and 1 bar (−1.10 eV for O), so, of the growths that its competing phases allow, the one that needs the least of that gas is taken, whether or not it is the best. These energies put the crystal 6 meV per atom above its competing phases of other formulas, which is within the functional's error, so it is taken as level with them, which narrows the chemical potentials' range or fixes them.", "At a charge of 0 the defect can capture a hole from the valence-band top, which frees 0.73 eV. The atoms then move, by 2.9 amu^½ Å in mass-weighted distance, and give 0.58 eV to phonons, so the emission peaks at 0.15 eV. Of that relaxation, 0.29 eV is the correction for the cell's size, mostly for the ions' polarisation beyond it. The motion and its forces are only those within the cell. By the forces that set off that motion, the phonons' mean energy is 69 meV, and so the Huang–Rhys factor is 8.4. That makes the band 0.47 eV wide at half its height in the cold, and 0.50 eV at 300 K. The two states' parabolas cross 0.01 eV up, which is the classical barrier to capture without light. Any error in HSE06's gap passes into these energies. Stiff modes rule the phonons' mean energy, so the Huang–Rhys factor is a lower bound. By these energies so much of what the capture frees goes to phonons that it would hardly give light, so its peak and width are only for information. The hole is taken from its band's edge, though by this method it first traps itself in this crystal, by 0.41 eV, which would lower the zero-phonon line by as much. In our tests in GaN, this method's emission peaks were 0.15 to 0.9 eV too low.", "At a charge of −1 the extra electrons spread widely from each of the search's usual starting structures that settled in PBEsol, whose conduction band lies too low. A DX centre isn't ruled out.", "By this method an electron also traps itself in the perfect crystal, by 0.61 eV, so no more than the rest of its depth binds it to the defect.", "With the Fermi level less than 1.39 eV above the valence-band top its energy is below zero, so it would form until it had pushed the Fermi level back.", "The remaining notes are on the crystal's structure and ground state.", "At its size, the gap in r²SCAN is typically 20 to 40% too narrow, by our tests, and can be under half the real one."]}, "run_times": {"this_property": ["Our DFT code, r²SCAN single point (13 atoms, 4×4×4 k-mesh): 12 s on 4 vCPUs (Intel Xeon).", "Our DFT code, HSE06 single point with band energies (13 atoms, 108 k-points, bands at 2 k-points): 93 s on 16 vCPUs (Intel Xeon).", "Our DFT code, r²SCAN single point with band energies (13 atoms, 108 k-points, bands at 4 k-points): 18 s on 4 vCPUs (Intel Xeon).", "Our DFT code, r²SCAN DFPT Γ-point phonons, permittivity and Born charges with their ground state (13 atoms, 128 k-points, further k-points of its own for the field's response): 52 s on 16 vCPUs (AMD EPYC).", "pydefect, finite-size charge corrections, 16 runs: 2 to 3 s each on 4 vCPUs, summing to 34 s.", "Our DFT code, r²SCAN single point, 4 runs (52 atoms, 1 k-point): from 15 s to 77 s (spin-polarised) on 4 vCPUs (Intel Xeon), summing to 2.1 min.", "Our DFT code, r²SCAN single point with band energies (13 atoms, 108 k-points, bands at 14 k-points): 17 s on 4 vCPUs (Intel Xeon).", "Its runs, timed or not, include those on the perfect crystal, and any on an element, but not those behind its hull of competing phases."]}}